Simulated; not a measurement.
{"formula": "Ti2TaAuC", "space_group": "P4/mmm", "property": "electric field gradients and quadrupole couplings", "method": {"name": "r²SCAN", "program": "dft", "known_error": "These runs use the DFT code's usual PAW data, as the ground state did."}, "notes": ["The gradients are for atoms at rest. Vzz is the tensor's principal value of largest size. A coupling is the size of eQVzz/h, for the isotope's tabulated quadrupole moment Q (Stone, IAEA, INDC(NDS)-0833, 2021).", "Spin–orbit coupling is left out, which can move the gradients at and beside Ta and Au. In our tests it moved some heavy elements' by next to nothing, and Bi's in Bi₂Se₃ by over half.", "The gradients are those of the magnetic state, whose order, uneven filling of the orbitals or slight distortion can give a site a gradient or an asymmetry that the structure's symmetry forbids. Where it makes a site's atoms differ, the largest is given. An NQR line leaves out the hyperfine field of that order, which would split it."], "caution": "Some of these results are doubtful; see the notes after them.", "structure": {"cell": {"a": 4.165, "c": 4.268}, "sites": [["Ti", "2e", 0, 0.5, 0.5], ["Ta", "1a", 0, 0, 0], ["Au", "1c", 0.5, 0.5, 0], ["C", "1b", 0, 0, 0.5]], "relaxed_in": "r²SCAN", "starting_structure": "a calculated one from the Alexandria database"}, "values": {"sites": {"Ti": {"Vzz_1e21_V_per_m2": -11.2, "asymmetry": 0.22, "isotope": "49Ti", "quadrupole_coupling_size_MHz": 66.8, "highest_NQR_line_MHz": 14.2}, "Ta": {"Vzz_1e21_V_per_m2": -55.8, "asymmetry": 0.0, "isotope": "181Ta", "quadrupole_coupling_size_MHz": 4277, "highest_NQR_line_MHz": 917}, "Au": {"Vzz_1e21_V_per_m2": 5.17, "asymmetry": 0.0, "Vzz_axis": "along c", "isotope": "197Au", "quadrupole_coupling_size_MHz": 68.3, "highest_NQR_line_MHz": 34.2}, "C": {"Vzz_1e21_V_per_m2": -0.3, "asymmetry": 0.0}}}, "ground_state": {"method": "r²SCAN", "program": "dft", "energy_above_hull_meV_per_atom": 106, "magnetic_order": "ferromagnetic"}, "notes_on_the_results": {"notes": ["By Löwdin's projections in the DFT code, Au's d orbitals hold 9.48 electrons, and dxy + dx²−y² − (dxz + dyz)/2 − dz² is −0.03, with z along the axis of Vzz. These counts move charge from anions to cations, so they compare only between sites with like neighbours, and to about 0.03 electron. A positive imbalance makes Vzz more positive, but uneven p orbitals, which aren't counted, often outweigh it.", "The gradient at Au is less sure than the known error says. Those of linear gold(I) were 11 to 38% too small, and those of square-planar gold(III) up to 1.9 mm/s off, most of all where the measured one is near zero.", "At Ti, Ta and C, a coarser mesh of k-points may change the gradient by up to a quarter, or by 0.04 × 10²¹ V/m² where it is small.", "The remaining notes are on the crystal's structure and ground state.", "DFT often gives a metal weak moments that the real one lacks, so this one's may not be real."]}, "run_times": {"this_property": ["r²SCAN single point with electric field gradients (5 atoms, 5,096 k-points, spin-polarised): 3.0 min on 4 vCPUs (Intel Xeon).", "r²SCAN single point with electric field gradients on a coarser k-mesh as a check (5 atoms, 2,420 k-points, spin-polarised): 39 s on 4 vCPUs (Intel Xeon).", "r²SCAN single point (5 atoms, 1,152 k-points, spin-polarised): 44 s on 4 vCPUs (Intel Xeon).", "Together these used 18 vCPU-minutes."]}}